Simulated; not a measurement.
{"reaction": "ZrCl2(NMe2)2 → ZrCl(NMe2)2 + Cl", "what": "Loss of Cl from dichlorobis(dimethylamido)zirconium as a radical, in the gas", "ligands": {"NMe2": "dimethylamido"}, "about": "Each species is calculated as one uncharged molecule in vacuum, in its lowest form found, whatever its form in a real solid, liquid or vapour. Molecules are chosen to fill series, and some have never been made.", "series": ["Loss of Cl from MCl2(NMe2)2 as a radical, in the gas", "Loss of X from Zr(NMe2)2X2 as a radical, in the gas", "Loss of Cl from ZrCl2Z2 as a radical, in the gas", "Loss of Cl from ZrClₙ(NMe2)₄₋ₙ as a radical, in the gas"], "method": {"program": "The DFT code, in Gaussian basis sets, with all electrons and scalar relativity (X2C).", "structures": "Shapes, conformers and spins were searched with the learned potential OrbMol-v2. The lowest few of each spin were then relaxed in PBE0-D3(BJ), which also gave the harmonic vibrations. That used x2c-TZVPPall on C and H, and the energies' basis on other atoms.", "energies": "Single points on those structures, each with a search for lower electronic states, in x2c-TZVPPall (quadruple zeta from K on) with added diffuse functions, and with no counterpoise correction. Open shells are unrestricted, and so is a singlet where that lowers it. Each species has the spin that is lowest in ωB97M-V, which is the main method. ωB97M(2) is a double hybrid. Its second-order term can fail badly for a partly filled d shell, above all in the first row.", "CCSD(T)": "On restricted Hartree–Fock orbitals, in x2c-TZVPPall, plus MP2's change on going to x2c-QZVPPall with added diffuse functions. Hf to Hg instead have cc-pwCVTZ-PP and cc-pwCVQZ-PP, with core potentials. The valence is correlated, with any shells just under it, and the rest is frozen. It isn't extrapolated to a complete basis.", "thermal_terms": "An ideal gas at 1 bar, of rigid rotors with PBE0-D3(BJ)'s unscaled harmonic vibrations. The entropy of modes under about 100 cm⁻¹ is damped by Grimme's formula. Only one conformer counts, so entropies and free energies of floppy molecules are rough. All the methods share these terms, and the spin–orbit shift.", "charges_and_bond_orders": "Intrinsic charges and spin populations come from the DFT code's own form of intrinsic atomic orbitals, and bond orders are Wiberg–Mayer indices in similar orbitals.", "spin_orbit_coupling": "Its shift is that of self-consistent two-component PBE0, in a triple-zeta basis with spin–orbit core potentials on heavy atoms. A light degenerate radical has its first-order lowering instead, and a free F, Cl or Br atom has its hydride's shift plus that lowering (an atom's from the DFT code's built-in PBE atom)."}, "check_against_measurements": "This reaction counts as unchecked, as the check had too few cases like it. On 30 measured transition metals' bond enthalpies (nearly all to F, Cl or methyl, and none of them to Zr or Hf), ωB97M-V is off by a mean of 18 kJ/mol (4.8%), and passes the marks that were set beforehand.", "check_of_the_search": "Of 139 random reactions that were searched again, with 2.5 times the effort and other random starts, 0 of 263 species and 2 of 32 saddles came out over 4 kJ/mol lower. The largest fall in a barrier was 41 kJ/mol (13%). The reaction enthalpies moved by a mean of 0.1 kJ/mol (0.04%). That leaves out 1 whose repeat hadn't ended.", "products_less_reactants": {"enthalpy_at_298_K_kJ_per_mol": {"ωB97M-V": 509.1, "PBE0-D3(BJ)": 500.4, "r²SCAN-D4": 505.3, "ωB97M(2)": 506.7, "CCSD(T)": 500.7}, "agreement": "The 5 values agree on its sign. They span 9 kJ/mol, or 2% of ωB97M-V's.", "its_parts_kJ_per_mol": {"ωB97M-V electronic energy": 515.4, "spin–orbit shift": -3.7, "PBE0-D3(BJ) zero-point energy": -4.5, "heating to 298 K": 1.9}, "PBE0-D3(BJ)_entropy_at_298_K_J_per_mol_K": 128, "ωB97M-V_Gibbs_energy_at_1_bar_kJ_per_mol": {"298 K": 471, "500 K": 444, "700 K": 417}, "D3(BJ)_dispersion's_part_of_PBE0's_value_kJ_per_mol": 11.2}, "the_broken_bond_in_PBE0-D3(BJ)": {"ligand": "Cl", "distances_Å": {"Zr–Cl": 2.387}, "bond_order": 0.86, "relaxed_force_constant_N_per_m": 196, "ligand's_intrinsic_charge_e": -0.45, "ligand's_Bader_charge_e": -0.69, "electronic_energy_to_part_the_unrelaxed_fragments_kJ_per_mol": 530, "their_relaxation_afterwards_kJ_per_mol": {"the rest": -24, "the ligand": 0}}, "ceilings_on_the_rate": {"method": "A rough ceiling, as no path was searched: the equilibrium constant, times the rate at which the two products would rejoin if every collision of hard spheres 5 Å across did so, and at most kT/h. A barrier to rejoining, a change of spin or the need to line up makes the real rate lower, perhaps by powers of ten. It's the forward rate alone, in the high-pressure limit, so a small molecule at a reactor's pressure can be far slower, and a surface far faster. The rates aren't checked against measurements, and an error of 10 kJ/mol changes one 8-fold at 300 °C. The methods share their entropies, whose error can be tenfold too, and isn't in the spread.", "200 °C": {"log10_of_the_rate_per_s": {"ωB97M-V": -39.6, "PBE0-D3(BJ)": -38.6, "r²SCAN-D4": -39.2, "ωB97M(2)": -39.3, "CCSD(T)": -38.6}, "spread_across_methods_in_powers_of_ten": 1.0, "in_ωB97M-V": {"set_by": "the products' parting", "ΔH_kJ_per_mol": 509, "log10_of_the_prefactor_of_exp(−ΔH/RT)_per_s": 16.6}}, "300 °C": {"log10_of_the_rate_per_s": {"ωB97M-V": -29.8, "PBE0-D3(BJ)": -29.0, "r²SCAN-D4": -29.4, "ωB97M(2)": -29.6, "CCSD(T)": -29.0}, "spread_across_methods_in_powers_of_ten": 0.8, "in_ωB97M-V": {"set_by": "the products' parting", "ΔH_kJ_per_mol": 509, "log10_of_the_prefactor_of_exp(−ΔH/RT)_per_s": 16.6}}, "400 °C": {"log10_of_the_rate_per_s": {"ωB97M-V": -22.9, "PBE0-D3(BJ)": -22.2, "r²SCAN-D4": -22.6, "ωB97M(2)": -22.7, "CCSD(T)": -22.2}, "spread_across_methods_in_powers_of_ten": 0.7, "in_ωB97M-V": {"set_by": "the products' parting", "ΔH_kJ_per_mol": 509, "log10_of_the_prefactor_of_exp(−ΔH/RT)_per_s": 16.6}}}, "species": [{"species": "ZrCl2(NMe2)2", "name": "dichlorobis(dimethylamido)zirconium", "formula": "C4H12Cl2N2Zr", "spin": "singlet", "starts_relaxed": {"by the learned potential": 32, "by DFT, until clearly higher": 2}, "in_PBE0-D3(BJ)": {"bonds_to_the_centre": [{"ligand": "Cl", "count": 1, "distances_Å": {"Zr–Cl": 2.387}, "bond_order": 0.86, "relaxed_force_constant_N_per_m": 196, "ligand's_intrinsic_charge_e": -0.45}, {"ligand": "Cl", "count": 1, "distances_Å": {"Zr–Cl": 2.377}, "bond_order": 0.91, "relaxed_force_constant_N_per_m": 202, "ligand's_intrinsic_charge_e": -0.43}, {"ligand": "NMe2", "count": 2, "distances_Å": {"Zr–N": 1.996}, "bond_order": 1.09, "relaxed_force_constant_N_per_m": 330, "ligand's_intrinsic_charge_e": -0.22}], "angles_degrees": {"Cl–Zr–Cl": [114], "Cl–Zr–N": [107, 109, 111], "N–Zr–N": [105]}, "centre's_charge_e": {"intrinsic": 1.32, "Bader": 2.36}, "dipole_moment_D": 4.01, "highest_filled_level_eV": -6.83, "orbital_gap_eV": 5.68, "zero_point_energy_kJ_per_mol": 434.2, "entropy_at_298_K_J_per_mol_K": 510, "strongest_harmonic_infrared_bands_[cm⁻¹,km/mol]": [[396, 119], [561, 103], [976, 183], [2988, 198], [3038, 100]], "atoms_Å": "Zr 0.000 0.000 0.000; Cl -0.426 2.128 -0.993; Cl -1.692 -0.716 1.508; C 2.216 -0.491 2.168; N 1.796 -0.023 0.871; C 2.864 0.560 0.088; H 2.630 0.327 2.771; H 2.991 -1.263 2.080; H 1.373 -0.918 2.713; H 2.493 0.905 -0.885; H 3.663 -0.166 -0.103; H 3.303 1.430 0.591; C -1.109 -1.441 -2.241; N 0.125 -1.317 -1.498; C 1.183 -2.151 -2.003; H -1.501 -2.465 -2.204; H -0.977 -1.155 -3.292; H -1.887 -0.786 -1.828; H 2.090 -2.016 -1.413; H 0.907 -3.213 -1.962; H 1.415 -1.912 -3.050"}}, {"species": "ZrCl(NMe2)2", "name": "chlorobis(dimethylamido)zirconium", "formula": "C4H12ClN2Zr", "spin": "doublet", "⟨S²⟩_in_ωB97M-V": 0.752, "starts_relaxed": {"by the learned potential": 32, "by DFT, until clearly higher": 1}, "in_PBE0-D3(BJ)": {"bonds_to_the_centre": [{"ligand": "Cl", "count": 1, "distances_Å": {"Zr–Cl": 2.388}, "bond_order": 0.89, "relaxed_force_constant_N_per_m": 190, "ligand's_intrinsic_charge_e": -0.46}, {"ligand": "NMe2", "count": 2, "distances_Å": {"Zr–N": 2.014}, "bond_order": 1.08, "relaxed_force_constant_N_per_m": 309, "ligand's_intrinsic_charge_e": -0.27}], "angles_degrees": {"Cl–Zr–N": [120], "N–Zr–N": [121]}, "centre's_charge_e": {"intrinsic": 0.99, "Bader": 1.83}, "centre's_intrinsic_spin_population": 1.07, "dipole_moment_D": 3.41, "highest_filled_level_eV": -4.5, "orbital_gap_eV": 3.25, "zero_point_energy_kJ_per_mol": 429.7, "entropy_at_298_K_J_per_mol_K": 473, "strongest_harmonic_infrared_bands_[cm⁻¹,km/mol]": [[560, 80], [980, 220], [1293, 89], [2985, 370], [3029, 115]], "atoms_Å": "Zr 0.000 0.000 0.000; Cl -1.958 -0.784 1.118; C 2.182 2.242 0.240; N 0.995 1.592 0.730; C 0.480 2.214 1.931; H 1.992 3.296 -0.003; H 2.992 2.212 0.981; H 2.550 1.758 -0.668; H -0.420 1.700 2.283; H 1.215 2.183 2.746; H 0.213 3.264 1.757; C 1.784 -0.664 -2.495; N 0.645 -0.942 -1.659; C -0.118 -2.078 -2.126; H 2.350 0.191 -2.118; H 2.470 -1.520 -2.538; H 1.480 -0.430 -3.524; H 0.489 -2.993 -2.140; H -0.979 -2.267 -1.476; H -0.504 -1.913 -3.141"}}, {"species": "Cl", "name": "chlorine atom", "formula": "Cl", "smiles": "[Cl]", "spin": "doublet", "⟨S²⟩_in_ωB97M-V": 0.752}], "run_times": ["search over shapes, conformers and spins, with the learned potential OrbMol-v2, 2 runs (20 to 21 atoms): 143 to 161 s each on 4 vCPUs (AMD EPYC).", "PBE0-D3(BJ) relaxations and vibrations, in the DFT code, 2 runs (20 to 21 atoms): 600 to 680 s each on 8 vCPUs (AMD EPYC).", "single points in four functionals, with PBE0's charges and bond orders, in the DFT code, 2 runs (20 to 21 atoms): 178 to 533 s each on 8 vCPUs (AMD EPYC).", "PBE0-D3(BJ) relaxations and vibrations, in the DFT code (1 atoms): 5 s on 4 vCPUs (Intel Xeon).", "single points in four functionals, with PBE0's charges and bond orders, in the DFT code (1 atoms): 7 s on 4 vCPUs (Intel Xeon).", "PBE0 single points without and with spin–orbit coupling, in the DFT code, 2 runs (20 to 21 atoms): 31 to 205 s each on 8 vCPUs (AMD EPYC).", "CCSD(T) in a triple-zeta basis, and MP2 in a quadruple-zeta one, in the DFT code (21 atoms): 703 s on 32 vCPUs (AMD EPYC).", "CCSD(T) in a triple-zeta basis, and MP2 in a quadruple-zeta one, in the DFT code (20 atoms): 60 s on one H200.", "PBE0 single points without and with spin–orbit coupling, in the DFT code (2 atoms): 3 s on 4 vCPUs (AMD EPYC).", "CCSD(T) in a triple-zeta basis, and MP2 in a quadruple-zeta one, in the DFT code (1 atoms): 4 s on 4 vCPUs (AMD EPYC).", "PBE0-D3(BJ) single points of the two unrelaxed fragments, in the DFT code (20 atoms): 30 s on 8 vCPUs (AMD EPYC)."]}